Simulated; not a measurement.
{"formula": "Pd3Pt4In", "space_group": "I4/mmm", "property": "Bader charges", "method": {"name": "r²SCAN, with Bader's analysis of the density", "program": "our DFT code", "known_error": "In our tests on over 100 crystals, our DFT code's and VASP's mean charges of an element differed by 0.01 e in the median, and by about 0.3 e at most, in perchlorates, where our DFT code's match a calculation with all the electrons."}, "notes": ["Sites are numbered by element in the order of the structure's list, and are given only where an element's atoms differ by 0.05 e or more.", "A Bader charge is not an oxidation state: in a salt it's usually smaller, and in an alloy it also counts how the atoms share the space.", "Our own script averages the atoms' charges, and gives any maximum of the density on a bond between two like atoms of a non-metal or metalloid to those atoms.", "Electrons between the atoms, as in an electride, count as an atom's unless the density has a maximum there.", "The values leave out spin–orbit coupling."], "caution": "The crystal's structure or ground state is in some doubt; see the notes after the results.", "structure": {"cell": {"a": 3.94, "c": 16.05}, "sites": [["Pd", "2a", 0, 0, 0], ["Pd", "4e", 0, 0, 0.2485], ["Pt", "8g", 0, 0.5, 0.1268], ["In", "2b", 0, 0, 0.5]], "relaxed_in": "r²SCAN", "starting_structure": "a calculated one from the Alexandria database"}, "values": {"mean_charges_e": {"Pd": 0.05, "Pt": -0.31, "In": 1.08}, "charges_of_unlike_sites_e": {"Pd1": -0.1, "Pd2": 0.12}, "mean_basin_volumes_Å3": {"Pd": 14.4, "Pt": 17.1, "In": 13.0}}, "ground_state": {"method": "r²SCAN", "program": "our DFT code", "energy_above_hull_meV_per_atom": 18, "magnetic_order": "ferromagnetic", "kind_of_order_is_decided_in_this_method": false}, "notes_on_the_results": {"notes": ["The remaining notes are on the crystal's structure and ground state.", "The magnetic order is undecided, since the lowest states are too close to rank with confidence. DFT often gives a metal weak moments that the real one lacks, so this one's may not be real.", "The moments vanish in a run with spin–orbit coupling, so the magnetic order that is given may exist only without it."]}, "run_times": {"this_property": ["Our DFT code, r²SCAN single point with Bader charges (8 atoms, 675 k-points, spin-polarised): 68 s on 4 vCPUs (AMD EPYC)."]}}